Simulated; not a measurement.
{"formula": "NbTe4", "space_group": "P4/mcc", "property": "electron–phonon coupling and superconductivity", "method": {"name": "An attempt at harmonic phonons and their coupling to the electrons by linear response in r²SCAN, without spin–orbit coupling", "program": "dft", "known_error": "In our tests, several metals that have been made had an imaginary phonon in PBEsol, and of the 48 that didn't, three had one in r²SCAN."}, "notes": ["The second relaxation and the linear response have no dispersion forces.", "The remaining notes are on the crystal's structure and ground state.", "A real form can lie above another if it is made at high pressure or temperature. DFT can also misrank two forms, as r²SCAN puts rutile above anatase, and hcp Co above bcc."], "structure": {"cell": {"a": 6.54, "c": 6.884}, "sites": [["Nb", "2a", 0, 0, 0.25], ["Te", "8m", 0.1424, 0.3258, 0]], "relaxed_in": "r²SCAN+rVV10", "starting_structure": "a calculated one from the Materials Project"}, "values": {"electron_phonon_coupling_lambda": null, "superconducting_temperature_K": null}, "ground_state": {"method": "r²SCAN+rVV10", "program": "dft", "energy_above_hull_meV_per_atom": 18, "magnetic_order": "none"}, "notes_on_the_results": {"notes": ["No value is given. In r²SCAN it has an imaginary harmonic phonon, of 6.8i meV at q = (0.5, 0, 0.5) in the reciprocal axes of the cell that is given. The crystal may distort, or be held by its atoms' own motion, or the functional may be wrong. Over the two modes of that frequency, Nb has 69% of the atoms' mean square displacement and Te 31%. That displacement is 82% along c and 18% in the plane of a and b. Of the mean square motion between Nb and its nearest neighbours (Te), 17% is along the bonds and the rest across them. The run stops at the first phonon past about 2.5i meV, so any that it hadn't reached may be more strongly imaginary. For the linear response, the crystal was first relaxed again in r²SCAN, where its volume is 2.6% larger.", "The remaining notes are on the crystal's structure and ground state.", "The crystal lies 18 meV per atom above another structure of this formula, one from the Materials Project in space group P4/ncc."]}, "run_times": {"this_property": ["r²SCAN single point, 2 runs (10 atoms): 7 s (36 k-points) and 21 s (288 k-points) on 4 vCPUs (AMD EPYC).", "r²SCAN relaxation (10 atoms, 128 k-points, 5 steps): 14 s on 16 vCPUs (AMD EPYC).", "r²SCAN DFPT electron–phonon coupling with its ground state, Boltzmann resistivity and Eliashberg equations, stopped early after an imaginary phonon (10 atoms, 108 k-points, 4-point q-mesh): 10 min on 60 vCPUs (Intel Xeon).", "Together these used 10 vCPU-hours."]}}